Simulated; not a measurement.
{"material": "amorphous SiO₂/largely crystalline HfO₂ with an oxide layer of 50% Be and 50% P, at 3.6×10¹⁴ cations/cm²", "family": "thinner and thicker dipole layers between amorphous silica and largely crystalline hafnia", "design": {"dopant": "P", "codopant": "Be", "share": 50, "cations": 4}, "added_cations_1e14_per_cm2": {"Be": 1.81, "P": 1.81}, "method": "Learned potentials made this structure. NEP89 quenched the two films, and PET-MAD relaxed them, and then, with every mass set to 25 u, melted the middle of the stack at 5000 K, held it at 3200 K for 4.5 ps, cooled it to 1400 K in 9 ps and then to 100 K, and relaxed it. r²SCAN at 500 eV (PAW, Γ point, dipole correction) then relaxed it for up to 12 steps, towards 0.12 eV/Å. Atoms tagged 0 stayed where the potentials put them, and those tagged 2 moved as one body. The undoped stacks' and crystalline oxides' values were calculated beforehand in the DFT code, with the same PAW files. A threshold shift is the vacuum step of a blank, which is the same stack with a layer of HfO₂, less this stack's. In trials with P alone, at eight cations a cell, no chain of bonds joined the silica to the hafnia in 3 of 16 cells. The shift of such a cell is that of two separate faces with the oxide between them, and not of a bonded gate stack. The blank's layer has as many cations as this one. What HSE06 adds to the blank is taken from a blank with eight. No cell was tested for whether bonds still join the silica to the hafnia.", "check_against_measurements": "At this dose the method failed its check. With La, Al and Y, mean shifts from the blank were 0.165 V off, where predicting no shift gives 0.166, though the three came out in the measured order. From the stack with no layer, which wasn't the check's zero, they were 0.05 V off. The measured values were interpolated or scaled from other doses, and the other elements and quantities are unchecked at this one. No measured shift was compared for Be. No measured shift was compared for P.", "limits": "There is no silicon channel, gate metal or fixed charge, and the layer was put at the interface by hand. The potentials have no explicit long-range electrostatics. PET-MAD's energies favour large dipoles more than r²SCAN's do, so it probably exaggerates differences between layers. The slab's free faces can set its gap. The melt's height is fixed by an assumed volume for each oxide, which the added thickness mostly repeats.", "note": "This is one small glass. Its step scatters from glass to glass by 0.6 to 1.2 V, depending on the layer, so only the mean of many is a prediction. A state's shares are as the DFT code divides it among the atoms, and another division would give other shares.", "zero_of_the_shifts": "The blank only adds HfO₂ to HfO₂, which should shift nothing, yet its vacuum step lies 0.21 ± 0.05 V from that of the stack with no layer, for an unknown cause. So the zero of these shifts is unsure by about that much, and those from the blank were mostly more negative than the measured ones. This layer's mean shift is negative from the blank and positive from the stack with no layer, so the calculation doesn't show which way it moves a threshold.", "threshold_shift_of_all_cells_V": {"mean": -0.17, "standard_error": 0.089, "cells": 127, "mean_from_the_stack_with_no_layer": 0.041}, "r2SCAN": {"vacuum_step_hafnia_less_silica_eV": 0.117, "slab_gap_eV": 3.864, "highest_filled_state_shares": {"O": 0.95, "Si": 0.0, "Hf": 0.05, "Be": 0.0, "P": 0.0}, "lowest_empty_state_shares": {"O": 0.51, "Si": 0.04, "Hf": 0.43, "Be": 0.01, "P": 0.01}, "threshold_shift_V": -0.776, "largest_force_left_eV_per_angstrom": 0.094, "dopants": {"Be": {"effective_coordination_number": 2.83, "oxygen_bond_angstrom": 1.526, "share_of_its_oxygens_on_Si": 0.33, "share_of_its_oxygens_on_Hf": 0.83}, "P": {"effective_coordination_number": 3.96, "oxygen_bond_angstrom": 1.534, "share_of_its_oxygens_on_Si": 0.38, "share_of_its_oxygens_on_Hf": 0.62}}, "Si_O_Si_bridges": 44, "oxygens_on_one_Si": 8, "O_O_bonds": 0}, "structure_from_the_learned_potentials": {"cell_angstrom": [10.5, 10.5, 28.0], "elements": "O O Si O O Si O O O O Si Si O Si O O Si Si Si O Si O O O Si Si O O O O Si Si O O O O Si O O O O O Si O Si Si O Si O O O O Si O O O O O O O O Si O Si Si Si O O Si O O O O O Hf O O O O O O Hf Hf Hf Hf O Hf Hf O O O O O O O Hf O Hf O O O O O O Hf O Hf Hf O O Hf O Hf O O O O O Hf Hf Hf O O Hf O O O Hf O O O Hf Hf O O Hf O O O O Hf Hf O O Be Be O O P O O O O O P", "tags": "10011100110111100111001010010100011010000001010000110001011001111111010121122121211112211111222221211221122211222122111111112222111221221211222211111111111", "positions_angstrom": [[0.358, 2.658, 12.679], [4.109, 6.675, 7.545], [1.584, 4.051, 8.069], [0.096, 9.147, 10.171], [5.308, 6.266, 11.346], [1.605, 5.525, 10.824], [2.352, 7.379, 5.792], [8.678, 5.124, 7.686], [4.251, 1.989, 10.332], [9.046, 3.964, 9.787], [1.629, 8.667, 6.513], [9.351, 5.527, 10.284], [7.775, 7.473, 13.866], [3.091, 9.492, 11.785], [6.615, 9.212, 12.383], [1.655, 8.47, 8.139], [7.398, 9.168, 8.602], [1.436, 10.489, 13.996], [9.336, 9.779, 10.943], [10.368, 0.424, 13.952], [3.836, 0.393, 6.37], [2.869, 3.189, 7.601], [3.521, 7.964, 12.06], [0.127, 3.354, 7.904], [4.008, 6.451, 12.272], [7.943, 5.652, 6.322], [7.91, 9.407, 5.502], [1.815, 7.037, 10.234], [6.96, 10.434, 7.681], [1.726, 9.81, 12.553], [5.672, 6.67, 7.965], [6.789, 10.482, 6.061], [5.194, 10.15, 5.82], [2.968, 10.073, 10.254], [4.308, 10.336, 12.472], [5.534, 3.272, 6.727], [0.717, 7.85, 9.371], [0.074, 8.82, 6.025], [6.182, 8.06, 8.661], [6.534, 6.389, 6.634], [7.602, 4.289, 5.449], [2.514, 9.981, 6.118], [3.943, 3.288, 6.371], [5.487, 10.242, 10.126], [9.007, 8.393, 6.227], [5.739, 10.446, 11.729], [3.984, 0.674, 7.976], [2.973, 6.073, 6.539], [8.116, 2.613, 7.352], [3.692, 1.853, 5.617], [8.5, 2.186, 13.805], [1.793, 4.41, 9.66], [9.042, 3.619, 8.2], [3.614, 4.779, 5.717], [7.008, 1.477, 5.416], [4.3, 3.104, 12.81], [8.846, 6.849, 5.675], [6.692, 5.398, 14.882], [7.844, 5.952, 10.771], [8.65, 8.45, 7.826], [5.913, 5.393, 8.933], [4.129, 0.535, 9.583], [9.385, 0.78, 11.528], [9.729, 1.575, 12.939], [5.177, 2.637, 11.555], [6.334, 5.338, 10.514], [9.994, 6.716, 9.301], [6.132, 3.815, 10.979], [7.038, 2.917, 6.186], [8.02, 9.63, 10.02], [1.665, 5.462, 7.291], [4.498, 6.193, 13.816], [0.498, 5.915, 22.577], [5.615, 1.753, 14.858], [8.147, 4.077, 18.311], [8.138, 7.657, 20.569], [5.418, 0.661, 20.764], [7.622, 6.729, 17.099], [8.182, 2.405, 22.523], [0.396, 7.428, 18.101], [0.493, 2.416, 22.582], [3.491, 0.771, 18.084], [0.965, 9.084, 17.001], [4.314, 4.112, 17.91], [0.728, 4.69, 16.048], [0.491, 9.418, 22.584], [6.89, 4.156, 22.15], [2.248, 6.765, 18.633], [6.234, 4.381, 18.015], [0.025, 6.16, 15.072], [7.875, 9.872, 14.408], [9.22, 4.433, 16.508], [8.138, 4.154, 20.565], [8.182, 9.402, 22.529], [5.417, 4.161, 20.76], [1.64, 7.667, 22.155], [0.168, 0.663, 20.766], [8.23, 0.623, 18.38], [2.888, 7.672, 20.568], [4.319, 2.418, 18.992], [4.274, 9.519, 18.989], [8.138, 0.653, 20.57], [5.417, 7.664, 20.762], [7.312, 2.125, 17.225], [8.545, 6.32, 15.462], [0.166, 7.666, 20.768], [4.302, 2.412, 21.049], [6.889, 7.657, 22.153], [1.639, 0.222, 17.795], [9.183, 2.386, 18.921], [1.638, 0.666, 22.158], [8.187, 5.901, 22.523], [9.553, 2.41, 21.052], [4.608, 10.316, 16.642], [5.741, 2.409, 22.577], [2.934, 9.418, 22.528], [2.039, 5.078, 17.494], [9.552, 9.586, 18.85], [3.89, 2.66, 14.781], [8.76, 7.71, 18.374], [7.462, 1.513, 15.341], [8.89, 0.37, 16.439], [2.32, 1.381, 14.116], [5.171, 8.692, 17.445], [2.889, 4.164, 20.564], [2.939, 5.916, 22.518], [2.936, 2.419, 22.526], [9.555, 5.91, 21.051], [7.033, 9.286, 18.036], [4.483, 4.61, 15.717], [5.12, 7.06, 16.049], [9.551, 9.413, 21.055], [6.887, 0.656, 22.155], [1.596, 9.435, 15.169], [5.745, 5.91, 22.574], [4.306, 5.913, 21.046], [4.104, 5.932, 18.884], [0.167, 4.161, 20.766], [9.144, 5.786, 18.979], [2.771, 8.099, 17.356], [1.643, 4.164, 22.153], [4.301, 9.413, 21.053], [5.74, 9.409, 22.581], [2.888, 0.67, 20.571], [8.866, 9.598, 15.647], [1.436, 2.697, 13.686], [1.835, 3.735, 14.727], [9.059, 8.858, 12.313], [5.26, 5.85, 15.139], [2.778, 5.435, 11.947], [6.265, 1.44, 11.963], [0.061, 5.412, 11.388], [3.467, 2.455, 16.742], [9.432, 8.332, 16.216], [7.832, 8.832, 13.251]]}, "structure_after_r2SCAN": {"cell_angstrom": [10.5, 10.5, 28.0], "elements": "O O Si O O Si O O O O Si Si O Si O O Si Si Si O Si O O O Si Si O O O O Si Si O O O O Si O O O O O Si O Si Si O Si O O O O Si O O O O O O O O Si O Si Si Si O O Si O O O O O Hf O O O O O O Hf Hf Hf Hf O Hf Hf O O O O O O O Hf O Hf O O O O O O Hf O Hf Hf O O Hf O Hf O O O O O Hf Hf Hf O O Hf O O O Hf O O O Hf Hf O O Hf O O O O Hf Hf O O Be Be O O P O O O O O P", "tags": "10011100110111100111001010010100011010000001010000110001011001111111010121122121211112211111222221211221122211222122111111112222111221221211222211111111111", "positions_angstrom": [[0.532, 2.686, 12.504], [4.109, 6.675, 7.545], [1.584, 4.051, 8.069], [0.126, 9.163, 10.107], [5.32, 6.131, 11.355], [1.592, 5.508, 10.83], [2.352, 7.379, 5.792], [8.678, 5.124, 7.686], [4.325, 1.938, 10.302], [9.057, 3.962, 9.782], [1.629, 8.667, 6.513], [9.358, 5.527, 10.277], [7.905, 7.388, 13.713], [3.155, 9.404, 11.756], [6.677, 9.132, 12.314], [1.655, 8.47, 8.139], [7.398, 9.168, 8.602], [1.465, 10.449, 13.904], [9.388, 9.828, 10.872], [10.442, 0.478, 13.762], [3.836, 0.393, 6.37], [2.869, 3.189, 7.601], [3.608, 7.884, 12.015], [0.127, 3.354, 7.904], [4.024, 6.357, 12.265], [7.943, 5.652, 6.322], [7.91, 9.407, 5.502], [1.815, 7.022, 10.237], [6.96, 10.434, 7.681], [1.78, 9.678, 12.51], [5.672, 6.67, 7.965], [6.789, 10.482, 6.061], [5.194, 10.15, 5.82], [3.017, 10.015, 10.233], [4.372, 10.257, 12.435], [5.534, 3.272, 6.727], [0.729, 7.84, 9.367], [0.074, 8.82, 6.025], [6.182, 8.06, 8.661], [6.534, 6.389, 6.634], [7.602, 4.289, 5.449], [2.514, 9.981, 6.118], [3.943, 3.288, 6.371], [5.523, 10.177, 10.079], [9.007, 8.393, 6.227], [5.795, 10.368, 11.683], [3.984, 0.674, 7.976], [2.973, 6.073, 6.539], [8.116, 2.613, 7.352], [3.692, 1.853, 5.617], [8.612, 2.228, 13.628], [1.779, 4.404, 9.655], [9.042, 3.619, 8.2], [3.614, 4.779, 5.717], [7.008, 1.477, 5.416], [4.417, 3.058, 12.748], [8.846, 6.849, 5.675], [6.777, 5.284, 14.662], [7.851, 5.944, 10.747], [8.65, 8.45, 7.826], [5.913, 5.393, 8.933], [4.165, 0.486, 9.573], [9.481, 0.853, 11.358], [9.856, 1.65, 12.765], [5.286, 2.572, 11.503], [6.367, 5.276, 10.498], [10.006, 6.707, 9.286], [6.249, 3.724, 10.889], [7.038, 2.917, 6.186], [8.045, 9.649, 9.994], [1.665, 5.462, 7.291], [4.49, 6.082, 13.796], [0.704, 5.709, 22.4], [5.809, 1.662, 14.763], [8.313, 3.885, 18.145], [8.344, 7.451, 20.391], [5.624, 0.455, 20.586], [7.775, 6.434, 16.975], [8.388, 2.199, 22.346], [0.524, 7.244, 17.93], [0.698, 2.21, 22.405], [3.63, 0.597, 17.971], [0.996, 9.013, 16.968], [4.467, 3.938, 17.811], [0.864, 4.55, 15.899], [0.697, 9.212, 22.406], [7.096, 3.95, 21.973], [2.403, 6.639, 18.452], [6.389, 4.167, 17.862], [0.136, 6.006, 14.918], [7.935, 9.779, 14.347], [9.359, 4.218, 16.318], [8.344, 3.948, 20.388], [8.388, 9.196, 22.352], [5.623, 3.955, 20.583], [1.846, 7.461, 21.977], [0.374, 0.457, 20.589], [8.42, 0.456, 18.218], [3.094, 7.466, 20.39], [4.548, 2.2, 18.825], [4.46, 9.338, 18.818], [8.344, 0.447, 20.393], [5.623, 7.458, 20.585], [7.496, 1.941, 17.085], [8.662, 6.16, 15.294], [0.371, 7.46, 20.59], [4.508, 2.206, 20.872], [7.094, 7.451, 21.976], [1.761, 0.119, 17.731], [9.382, 2.198, 18.748], [1.844, 0.46, 21.98], [8.393, 5.695, 22.346], [9.759, 2.204, 20.874], [4.721, 10.189, 16.462], [5.947, 2.203, 22.4], [3.14, 9.212, 22.35], [2.18, 4.957, 17.325], [9.766, 9.385, 18.626], [4.033, 2.501, 14.713], [8.907, 7.48, 18.211], [7.67, 1.413, 15.18], [9.124, 0.223, 16.291], [2.427, 1.287, 13.97], [5.325, 8.58, 17.25], [3.095, 3.958, 20.387], [3.145, 5.71, 22.341], [3.142, 2.213, 22.349], [9.761, 5.704, 20.874], [7.207, 9.132, 17.82], [4.636, 4.446, 15.63], [5.273, 6.898, 15.959], [9.757, 9.207, 20.878], [7.093, 0.45, 21.977], [1.513, 9.434, 15.114], [5.951, 5.704, 22.397], [4.512, 5.707, 20.868], [4.257, 5.771, 18.714], [0.373, 3.955, 20.589], [9.345, 5.572, 18.806], [2.852, 8.028, 17.21], [1.849, 3.958, 21.975], [4.507, 9.207, 20.876], [5.946, 9.203, 22.404], [3.094, 0.464, 20.394], [8.915, 9.421, 15.589], [1.631, 2.651, 13.506], [2.017, 3.643, 14.589], [9.141, 8.924, 12.248], [5.364, 5.699, 15.035], [2.762, 5.387, 11.941], [6.35, 1.352, 11.9], [0.05, 5.417, 11.392], [3.555, 2.3, 16.636], [9.446, 8.117, 16.077], [7.91, 8.77, 13.164]]}, "run_times": ["melt and quench of 2 cells with the learned potential PET-MAD, 64 runs (155 atoms): 3,953 to 5,178 s each on 4 vCPUs (AMD EPYC).", "r²SCAN relaxation, 128 runs (155 atoms): 99 to 904 s each on 16 vCPUs (AMD EPYC, Intel Xeon).", "HSE06 single point, 3 runs (155 atoms): 358 to 512 s each on 16 vCPUs (AMD EPYC)."]}